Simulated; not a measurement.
{"formula": "Li4Be3(PO4)3I", "space_group": "P-43n", "property": "orbital make-up of the electronic states", "method": {"name": "r²SCAN, with Löwdin's projections of the states", "program": "our DFT code", "known_error": "In our tests on 61 crystals, our DFT code and VASP agreed within 0.05 eV on a centre and 1 point on a share nine times in ten, but another choice of orbitals often changes a share by 10 to 60% of itself, and typically moves a centre by 0.1 eV, or by 0.3 for an early metal's d and 0.7 for a metal's p."}, "notes": ["Our DFT code projects the states on free atoms' orbitals, made orthogonal by Löwdin's method, and our own script averages over energy, so counts and shares are approximate.", "A shell's centre is the mean energy of the middle 80% of its filled states, over all its element's atoms, and its marks are the means around their 10% and 90% points. Its count includes its share of the bonds, so a formally empty shell has one too.", "What a shell has below the lowest energy that is counted, as in the 2s bands of N, O and F, is left out, so its count can be short.", "Energies are from the valence-band top, and states are counted down to −12 eV. A shell may have gaps between its marks, so its centre is a mean and needn't be a level. Weight in a distant band can pull a mark far out, and the centre too.", "The shares of the highest filled and the lowest empty state are means over any states that are degenerate with them. Those within 0.3 eV can differ, since a flatter band nearby can outweigh that state.", "These states are calculated without spin–orbit coupling, which would split I 5p.", "The remaining notes are on the crystal's structure and ground state.", "The gap in r²SCAN is typically 20 to 30% too narrow, by our tests.", "With spin–orbit coupling a gap in r²SCAN is usually too narrow, so it needn't be nearer the real one than the gap without."], "caution": "Some of these results are doubtful; see the notes after them.", "structure": {"cell": {"a": 8.154}, "sites": [["Li", "8e", 0.195, 0.195, 0.195], ["Be", "6c", 0.25, 0.5, 0], ["P", "6d", 0.25, 0, 0.5], ["O", "24i", 0.0759, 0.3622, 0.646], ["I", "2a", 0, 0, 0]], "relaxed_in": "r²SCAN", "starting_structure": "a calculated one from the Materials Project"}, "values": {"filled_shells": {"P 3p": {"electrons_per_atom": 1.1, "centre_eV": -6.01, "lower_mark_eV": -7.0, "upper_mark_eV": -3.5}, "O 2p": {"electrons_per_atom": 5.1, "centre_eV": -3.59, "lower_mark_eV": -7.2, "upper_mark_eV": -1.4}, "I 5p": {"electrons_per_atom": 5.6, "centre_eV": -0.06, "lower_mark_eV": -0.4, "upper_mark_eV": 0.0}}, "shares_within_0.3_eV_of_the_valence_band_top_percent": {"I 5p": 89, "O 2p": 7, "the rest": 5}, "shares_within_0.3_eV_of_the_conduction_band_bottom_percent": {"O 2p": 2, "the rest": 97}, "shares_of_the_highest_filled_state_percent": {"I 5p": 88, "O 2p": 10, "the rest": 3}, "shares_of_the_lowest_empty_state_percent": {"O 2p": 1, "the rest": 99}}, "ground_state": {"method": "r²SCAN", "program": "our DFT code", "energy_above_hull_meV_per_atom": 0, "magnetic_order": "none"}, "notes_on_the_results": {"notes": ["The rest of the states lies in shells that aren't named, such as most elements' outer s, or in no orbital, as between the atoms. At the conduction-band bottom it is so large that the named shells are a poor description. Most metals' empty p shells aren't projected on, so their neighbours' counts and shares take in part of that weight.", "The remaining notes are on the crystal's structure and ground state.", "The competing phase LiI in space group P6_3mc has its ions in tetrahedra, and isn't the usual form, which is rock salt."]}, "run_times": {"this_property": ["Our DFT code, r²SCAN single point with density of states (46 atoms, 3×3×3 k-mesh, 7×7×7 k-mesh for the density of states): 65 s on 16 vCPUs (Intel Xeon)."]}}